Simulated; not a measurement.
{"formula": "ZnTe", "space_group": "F-43m", "property": "the electronic permittivity and Born charges in a chosen functional, on the same structure", "method": {"name": "the electrons' response, starting from the crystal as relaxed in r²SCAN+rVV10", "program": "our DFT code", "settings": {"functional": "hse06"}, "run_in": "HSE06", "as_run": ["Our DFT code calculated the response to a field by perturbation theory in HSE06, on the structure from r²SCAN+rVV10."], "by_quantity": ["birefringence: HSE06, on the structure from r²SCAN+rVV10, of the electrons alone, at long wavelengths; in size", "electronic permittivity: HSE06, on the structure from r²SCAN+rVV10", "refractive index: HSE06, on the structure from r²SCAN+rVV10, of the electrons alone, at long wavelengths"], "in_general": "Perturbation theory in the chosen functional, with no U, gives the electrons' response to a uniform field, with local fields and exchange and correlation. The structure and magnetic order stay the ground state's, so a difference between functionals is the electrons' alone. Against about 20 crystals' measurements, the mean permittivity in PBEsol was typically 10% high, in r²SCAN 4% high and in HSE06 2% off, more at narrow gaps. Our DFT code, or in a repeat VASP, gives the permittivity and the Born charges, and our own scripts impose the crystal's symmetry and the charges' sum rule, and take square roots for the indices."}, "notes": ["Our DFT code calculated the response to a field by perturbation theory in HSE06, on the structure from r²SCAN+rVV10."], "values": {"electronic_permittivity_in_HSE06": 7.33, "refractive_index_in_HSE06": 2.708, "birefringence_in_HSE06": 0}, "structure": {"cell": {"a": 6.082}, "sites": [["Zn", "4a", 0, 0, 0], ["Te", "4c", 0.25, 0.25, 0.25]], "relaxed_in": "r²SCAN+rVV10", "starting_structure": "a measured one from the Crystallography Open Database"}, "notes_on_the_results": {"notes": ["Electronic permittivity ε∞, with the ions held: 7.33. Well below the gap and above the vibrations, the mean gives a refractive index of 2.708.", "Born charges in e, as means over directions: Zn +2.01, Te −2.01."]}, "run_times": {"this_calculation": ["Our DFT code, HSE06 single point (2 atoms, 4×4×4 k-mesh): 31 s on 16 vCPUs (Intel Xeon).", "Our DFT code, HSE06 DFPT permittivity and Born charges with their ground state (2 atoms, 4×4×4 k-mesh, 6×6×6 k-mesh for the field's response in a reduced basis, 3×3×3 k-mesh for the exact exchange in that response): 32 s on 16 vCPUs (Intel Xeon).", "Together these used 17 vCPU-minutes."]}}